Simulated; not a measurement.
{"formula": "Y2Se2S", "space_group": "Cmcm", "property": "electronic permittivity and Born charges", "method": {"name": "HSE06 perturbation theory, with the ions held, on the structure from r²SCAN", "program": "dft", "known_error": "In our tests of HSE06 on 19 crystals without moments, the electronic permittivity was typically 2% from the measured one, and at worst 35% too low."}, "notes": ["The indices and the reflectance, at normal incidence, hold well below the gap and above the vibrations, and the polarisability is by Clausius and Mossotti's relation. A single permittivity is a mean over directions, and the single index and the reflectance follow from the mean electronic permittivity. The principal indices are listed lowest first, and the birefringence is their spread.", "Tensors have x along a and y in the plane of a and b, and a Born tensor is that of the atom at its site's listed position, with a row for each direction of the field. An element's sites are numbered in the structure's order.", "The structure's stability wasn't tested in HSE06."], "caution": "Some of these results are doubtful; see the notes after them.", "values": {"electronic_permittivity": 7.0, "refractive_index": 2.64, "principal_refractive_indices": [2.622, 2.623, 2.689], "birefringence": 0.068, "reflectance_below_the_gap": 0.204, "electronic_polarisability_Å3_per_formula_unit": 19.7, "electronic_permittivity_tensor": [[7.23, 0, 0], [0, 6.87, 0], [0, 0, 6.88]], "born_charges_e": [{"site": "Y1", "mean": 3.93, "tensor": [[4.12, 0, 0], [0, 4.35, -0.65], [0, -0.32, 3.33]]}, {"site": "Y2", "mean": 3.86, "tensor": [[4.28, 0, 0], [0, 3.46, 0], [0, 0, 3.85]]}, {"site": "Se", "mean": -2.55, "tensor": [[-3.01, 0, 0], [0, -2.53, 0.49], [0, 0.67, -2.11]]}, {"site": "S", "mean": -2.7, "tensor": [[-2.39, 0, 0], [0, -2.74, 0], [0, 0, -2.96]]}]}, "structure": {"cell": {"a": 3.969, "b": 13.076, "c": 9.535}, "sites": [["Y", "4a", 0, 0, 0], ["Y", "4c", 0, 0.2622, 0.25], ["Se", "8f", 0, 0.3521, 0.5669], ["S", "4c", 0, 0.9044, 0.25]], "relaxed_in": "r²SCAN", "starting_structure": "a guess, made by putting other elements into another crystal's structure, and relaxing or resizing it with learned potentials"}, "ground_state": {"method": "r²SCAN", "program": "dft", "energy_above_hull_meV_per_atom": 13, "magnetic_order": "none"}, "notes_on_the_results": {"notes": ["Where the gap without exact exchange is narrow or closed, as it is here, HSE06's electronic permittivity can be far off.", "The remaining notes are on the crystal's structure and ground state.", "At its size, the gap in r²SCAN is typically 20 to 40% too narrow, by our tests, and can be under half the real one."]}, "run_times": {"this_property": ["HSE06 single point (10 atoms, 48 k-points): 23 s on 16 vCPUs (AMD EPYC).", "HSE06 DFPT permittivity and Born charges with their ground state (10 atoms, 48 k-points, 256-point k-mesh for the field's response in a reduced basis, 320-point k-mesh for the sum of the electric susceptibility, 12-point k-mesh for the exact exchange in that response): 63 min on 32 vCPUs (Intel Xeon).", "Together these used 34 vCPU-hours."]}}